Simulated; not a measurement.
{"material": "amorphous Ti₀.₆Pr₀.₄O₁.₈ on GaN", "family": "amorphous insulators on GaN and silicon carbide", "design": {"channel": "GaN", "host": "Ti", "guest": "Pr", "share": 0.4, "nitrogen": 0}, "what": "one periodic stack of amorphous Ti₀.₆Pr₀.₄O₁.₈ and GaN(0001), with two interfaces", "formula": "Ga120Pr14Ti21H18N120O72", "method": "Quenched from the melt with the learned potential PET-MAD, and partly relaxed in r²SCAN (our DFT code) with the channel's inner planes held. The barriers use this stack's line-up, HSE06 edges for the channel, and dielectric-dependent PBE0 edges for the vibrating glass. The channel is two mirrored halves, whose backs are capped with hydrogen and face each other across a gap.", "check_against_measurements": {"summary": "Barriers for holes were compared with 18 photoemission values from three groups, mostly of simple oxides on GaN. A change of insulator within one group's values was 0.63 eV off, against 1.03 eV for predicting no change, but among the metal oxides alone it was hardly better than predicting no change. Barriers for electrons failed the same check (1.6 eV off, no better than no change), and oxynitrides, the interface's own dipole and the other properties are unchecked.", "properties": {"barrier for holes": {"bar": "missed, with an error in a change of 0.63 eV, where 0.5 was allowed and predicting no change gives 1.03", "least_change_taken_as_resolved": "0.65 eV"}}, "failed": {"barrier for electrons": "an error in a change of 1.63 eV, against a bar of 0.50 and 1.60 for predicting no change"}}, "known_limit": "Against 12 measured cases on GaN and SiC, ten of this method's conduction edges were within about 0.8 eV, as often high as low. MgO's was about 3 eV too low, and that of an oxide of Al and Ti 1.5 eV too high. So a change in the barrier for electrons between insulators was no better than predicting none. Where our DFT code holds a lanthanide's 4f shell in the core, it uses pslibrary's PAW files with an added f projector. That projector was set by agreement with VASP, so a repeat in VASP isn't wholly independent.", "caveats": ["The learned potential treated Pr as La. DFT has Pr with its 4f shell in the core, so the edges leave out any 4f levels.", "By our own rule, a cell is partly crystallised if its cations' strongest Bragg peak is over half a perfect crystal's. Glassy ones have 0.15 to 0.4 of it, and some lie between.", "The hybrid's gaps of these glasses can miss those of real films by about 2 eV either way. Silica's is 9.9 eV against a measured 8.9 (Afanas'ev and Stesmans, 2000), and MgO's barriers on GaN are 2.3 eV for holes and 0.1 for electrons, against a measured 1.2 and 2.8 (Supardan and colleagues, 2019)."], "against_photoemission": "This very pair wasn't compared. In the check's TiO₂ on GaN, the insulator's conduction edge over the channel's valence edge is 0.53 eV above one group's measured value, and the barrier for holes is 0.34 eV above one group's measured value. This design may miss by another amount.", "quench_ps": 13.8, "partly_crystallised": false, "strongest_bragg_peak_of_the_cations": 0.276, "barriers_ev": {"electrons": 0.994, "holes": 0.992}, "r2scan_gap_at_one_k_point_ev": 2.34, "largest_force_left_ev_angstrom": 0.074, "structure_from_learned_potential": {"lattice_angstrom": [[9.567, 5.524, 0.0], [-9.567, 5.524, 0.0], [0.0, 0.0, 45.208]], "sites_fractional": [["Ga", 0.0002, 0.4992, 0.6199], ["Ga", 0.1677, 0.8321, 0.6174], ["Ga", 0.9974, 0.9965, 0.6223], ["Ga", 0.1683, 0.3319, 0.6195], ["Ga", 0.3341, 0.6652, 0.6204], ["Ga", 0.3332, 0.1668, 0.6188], ["Ga", 0.5007, 0.4976, 0.6189], ["Ga", 0.6627, 0.8281, 0.623], ["Ga", 0.5016, 0.9988, 0.6204], ["Ga", 0.668, 0.3323, 0.6201], ["Ga", 0.8289, 0.6599, 0.6175], ["Ga", 0.8347, 0.1706, 0.6228], ["N", 0.1675, 0.665, 0.6063], ["N", 0.3349, 0.9998, 0.6058], ["N", 0.1625, 0.1601, 0.6063], ["N", 0.3348, 0.4993, 0.6058], ["N", 0.5009, 0.8328, 0.6066], ["N", 0.501, 0.3311, 0.6056], ["N", 0.6655, 0.6667, 0.6059], ["N", 0.8307, 0.9993, 0.6093], ["N", 0.6676, 0.1655, 0.6069], ["N", 0.834, 0.4971, 0.6049], ["N", 0.9979, 0.8307, 0.6063], ["N", 0.001, 0.3319, 0.6067], ["Ga", 0.1669, 0.6658, 0.5628], ["Ga", 0.3344, 0.0005, 0.5627], ["Ga", 0.1656, 0.1653, 0.5631], ["Ga", 0.3335, 0.5, 0.5629], ["Ga", 0.5005, 0.8333, 0.5635], ["Ga", 0.5006, 0.3332, 0.5627], ["Ga", 0.6662, 0.6674, 0.5628], ["Ga", 0.8327, 1.0, 0.5646], ["Ga", 0.6672, 0.1665, 0.5635], ["Ga", 0.8335, 0.4993, 0.5623], ["Ga", 0.9996, 0.8337, 0.5628], ["Ga", 0.9997, 0.3325, 0.5634], ["N", 0.0, 0.5, 0.549], ["N", 0.1667, 0.8333, 0.549], ["N", 0.0, 0.0, 0.549], ["N", 0.1667, 0.3333, 0.549], ["N", 0.3333, 0.6667, 0.549], ["N", 0.3333, 0.1667, 0.549], ["N", 0.5, 0.5, 0.549], ["N", 0.6667, 0.8333, 0.549], ["N", 0.5, 0.0, 0.549], ["N", 0.6667, 0.3333, 0.549], ["N", 0.8333, 0.6667, 0.549], ["N", 0.8333, 0.1667, 0.549], ["Ga", 0.0, 0.5, 0.5057], ["Ga", 0.1667, 0.8333, 0.5057], ["Ga", 0.0, 0.0, 0.5057], ["Ga", 0.1667, 0.3333, 0.5057], ["Ga", 0.3333, 0.6667, 0.5057], ["Ga", 0.3333, 0.1667, 0.5057], ["Ga", 0.5, 0.5, 0.5057], ["Ga", 0.6667, 0.8333, 0.5057], ["Ga", 0.5, 0.0, 0.5057], ["Ga", 0.6667, 0.3333, 0.5057], ["Ga", 0.8333, 0.6667, 0.5057], ["Ga", 0.8333, 0.1667, 0.5057], ["N", 0.1667, 0.6667, 0.4916], ["N", 0.3333, 1.0, 0.4916], ["N", 0.1667, 0.1667, 0.4916], ["N", 0.3333, 0.5, 0.4916], ["N", 0.5, 0.8333, 0.4916], ["N", 0.5, 0.3333, 0.4916], ["N", 0.6667, 0.6667, 0.4916], ["N", 0.8333, 1.0, 0.4916], ["N", 0.6667, 0.1667, 0.4916], ["N", 0.8333, 0.5, 0.4916], ["N", 0.0, 0.8333, 0.4916], ["N", 1.0, 0.3333, 0.4916], ["Ga", 0.1667, 0.6667, 0.4483], ["Ga", 0.3333, 1.0, 0.4483], ["Ga", 0.1667, 0.1667, 0.4483], ["Ga", 0.3333, 0.5, 0.4483], ["Ga", 0.5, 0.8333, 0.4483], ["Ga", 0.5, 0.3333, 0.4483], ["Ga", 0.6667, 0.6667, 0.4483], ["Ga", 0.8333, 1.0, 0.4483], ["Ga", 0.6667, 0.1667, 0.4483], ["Ga", 0.8333, 0.5, 0.4483], ["Ga", 0.0, 0.8333, 0.4483], ["Ga", 1.0, 0.3333, 0.4483], ["N", 0.0, 0.5, 0.4341], ["N", 0.1667, 0.8333, 0.4341], ["N", 0.0, 0.0, 0.4341], ["N", 0.1667, 0.3333, 0.4341], ["N", 0.3333, 0.6667, 0.4341], ["N", 0.3333, 0.1667, 0.4341], ["N", 0.5, 0.5, 0.4341], ["N", 0.6667, 0.8333, 0.4341], ["N", 0.5, 0.0, 0.4341], ["N", 0.6667, 0.3333, 0.4341], ["N", 0.8333, 0.6667, 0.4341], ["N", 0.8333, 0.1667, 0.4341], ["Ga", 0.0, 0.5, 0.3908], ["Ga", 0.1667, 0.8333, 0.3908], ["Ga", 0.0, 0.0, 0.3908], ["Ga", 0.1667, 0.3333, 0.3908], ["Ga", 0.3333, 0.6667, 0.3908], ["Ga", 0.3333, 0.1667, 0.3908], ["Ga", 0.5, 0.5, 0.3908], ["Ga", 0.6667, 0.8333, 0.3908], ["Ga", 0.5, 0.0, 0.3908], ["Ga", 0.6667, 0.3333, 0.3908], ["Ga", 0.8333, 0.6667, 0.3908], ["Ga", 0.8333, 0.1667, 0.3908], ["N", 0.1667, 0.6667, 0.3767], ["N", 0.3333, 1.0, 0.3767], ["N", 0.1667, 0.1667, 0.3767], ["N", 0.3333, 0.5, 0.3767], ["N", 0.5, 0.8333, 0.3767], ["N", 0.5, 0.3333, 0.3767], ["N", 0.6667, 0.6667, 0.3767], ["N", 0.8333, 1.0, 0.3767], ["N", 0.6667, 0.1667, 0.3767], ["N", 0.8333, 0.5, 0.3767], ["N", 0.0, 0.8333, 0.3767], ["N", 1.0, 0.3333, 0.3767], ["H", 0.3333, 1.0, 0.3541], ["H", 0.1667, 0.1667, 0.3541], ["H", 0.3333, 0.5, 0.3541], ["H", 0.5, 0.8333, 0.3541], ["H", 0.6667, 0.6667, 0.3541], ["H", 0.6667, 0.1667, 0.3541], ["H", 0.8333, 0.5, 0.3541], ["H", 0.0, 0.8333, 0.3541], ["H", 1.0, 0.3333, 0.3541], ["Ga", 0.0014, 0.5019, 0.9985], ["Ga", 0.1639, 0.8355, 0.9993], ["Ga", 0.9973, 0.0012, 0.0011], ["Ga", 0.1657, 0.3348, 0.0004], ["Ga", 0.3329, 0.6681, 0.0009], ["Ga", 0.3274, 0.1622, 0.001], ["Ga", 0.4995, 0.4894, 0.0004], ["Ga", 0.666, 0.8354, 0.9997], ["Ga", 0.5012, 0.0034, 0.001], ["Ga", 0.6728, 0.3344, 0.0005], ["Ga", 0.8311, 0.6704, 0.9997], ["Ga", 0.8348, 0.1684, 0.9998], ["N", 0.165, 0.6688, 0.0135], ["N", 0.3318, 0.9979, 0.0143], ["N", 0.1642, 0.1673, 0.0147], ["N", 0.3348, 0.4993, 0.0136], ["N", 0.5005, 0.8354, 0.0142], ["N", 0.5003, 0.3247, 0.0145], ["N", 0.6612, 0.665, 0.0137], ["N", 0.8316, 0.0004, 0.0144], ["N", 0.6698, 0.1678, 0.0148], ["N", 0.8357, 0.5056, 0.0134], ["N", 0.9984, 0.8352, 0.0143], ["N", 0.9996, 0.3359, 0.0142], ["Ga", 0.166, 0.6669, 0.057], ["Ga", 0.3331, 0.9994, 0.0575], ["Ga", 0.1663, 0.1669, 0.0578], ["Ga", 0.3336, 0.4998, 0.0572], ["Ga", 0.5005, 0.8337, 0.0574], ["Ga", 0.5003, 0.332, 0.0576], ["Ga", 0.666, 0.6667, 0.0571], ["Ga", 0.833, 0.0002, 0.0575], ["Ga", 0.6675, 0.1669, 0.0577], ["Ga", 0.8342, 0.5011, 0.057], ["Ga", 1.0, 0.8335, 0.0574], ["Ga", 0.9998, 0.3338, 0.0573], ["N", 0.0, 0.5, 0.0716], ["N", 0.1667, 0.8333, 0.0716], ["N", 0.0, 0.0, 0.0716], ["N", 0.1667, 0.3333, 0.0716], ["N", 0.3333, 0.6667, 0.0716], ["N", 0.3333, 0.1667, 0.0716], ["N", 0.5, 0.5, 0.0716], ["N", 0.6667, 0.8333, 0.0716], ["N", 0.5, 0.0, 0.0716], ["N", 0.6667, 0.3333, 0.0716], ["N", 0.8333, 0.6667, 0.0716], ["N", 0.8333, 0.1667, 0.0716], ["Ga", 0.0, 0.5, 0.1149], ["Ga", 0.1667, 0.8333, 0.1149], ["Ga", 0.0, 0.0, 0.1149], ["Ga", 0.1667, 0.3333, 0.1149], ["Ga", 0.3333, 0.6667, 0.1149], ["Ga", 0.3333, 0.1667, 0.1149], ["Ga", 0.5, 0.5, 0.1149], ["Ga", 0.6667, 0.8333, 0.1149], ["Ga", 0.5, 0.0, 0.1149], ["Ga", 0.6667, 0.3333, 0.1149], ["Ga", 0.8333, 0.6667, 0.1149], ["Ga", 0.8333, 0.1667, 0.1149], ["N", 0.1667, 0.6667, 0.1291], ["N", 0.3333, 1.0, 0.1291], ["N", 0.1667, 0.1667, 0.1291], ["N", 0.3333, 0.5, 0.1291], ["N", 0.5, 0.8333, 0.1291], ["N", 0.5, 0.3333, 0.1291], ["N", 0.6667, 0.6667, 0.1291], ["N", 0.8333, 1.0, 0.1291], ["N", 0.6667, 0.1667, 0.1291], ["N", 0.8333, 0.5, 0.1291], ["N", 0.0, 0.8333, 0.1291], ["N", 1.0, 0.3333, 0.1291], ["Ga", 0.1667, 0.6667, 0.1723], ["Ga", 0.3333, 1.0, 0.1723], ["Ga", 0.1667, 0.1667, 0.1723], ["Ga", 0.3333, 0.5, 0.1723], ["Ga", 0.5, 0.8333, 0.1723], ["Ga", 0.5, 0.3333, 0.1723], ["Ga", 0.6667, 0.6667, 0.1723], ["Ga", 0.8333, 1.0, 0.1723], ["Ga", 0.6667, 0.1667, 0.1723], ["Ga", 0.8333, 0.5, 0.1723], ["Ga", 0.0, 0.8333, 0.1723], ["Ga", 1.0, 0.3333, 0.1723], ["N", 0.0, 0.5, 0.1865], ["N", 0.1667, 0.8333, 0.1865], ["N", 0.0, 0.0, 0.1865], ["N", 0.1667, 0.3333, 0.1865], ["N", 0.3333, 0.6667, 0.1865], ["N", 0.3333, 0.1667, 0.1865], ["N", 0.5, 0.5, 0.1865], ["N", 0.6667, 0.8333, 0.1865], ["N", 0.5, 0.0, 0.1865], ["N", 0.6667, 0.3333, 0.1865], ["N", 0.8333, 0.6667, 0.1865], ["N", 0.8333, 0.1667, 0.1865], ["Ga", 0.0, 0.5, 0.2298], ["Ga", 0.1667, 0.8333, 0.2298], ["Ga", 0.0, 0.0, 0.2298], ["Ga", 0.1667, 0.3333, 0.2298], ["Ga", 0.3333, 0.6667, 0.2298], ["Ga", 0.3333, 0.1667, 0.2298], ["Ga", 0.5, 0.5, 0.2298], ["Ga", 0.6667, 0.8333, 0.2298], ["Ga", 0.5, 0.0, 0.2298], ["Ga", 0.6667, 0.3333, 0.2298], ["Ga", 0.8333, 0.6667, 0.2298], ["Ga", 0.8333, 0.1667, 0.2298], ["N", 0.1667, 0.6667, 0.244], ["N", 0.3333, 1.0, 0.244], ["N", 0.1667, 0.1667, 0.244], ["N", 0.3333, 0.5, 0.244], ["N", 0.5, 0.8333, 0.244], ["N", 0.5, 0.3333, 0.244], ["N", 0.6667, 0.6667, 0.244], ["N", 0.8333, 1.0, 0.244], ["N", 0.6667, 0.1667, 0.244], ["N", 0.8333, 0.5, 0.244], ["N", 0.0, 0.8333, 0.244], ["N", 1.0, 0.3333, 0.244], ["H", 0.3333, 1.0, 0.2665], ["H", 0.1667, 0.1667, 0.2665], ["H", 0.3333, 0.5, 0.2665], ["H", 0.5, 0.8333, 0.2665], ["H", 0.6667, 0.6667, 0.2665], ["H", 0.6667, 0.1667, 0.2665], ["H", 0.8333, 0.5, 0.2665], ["H", 0.0, 0.8333, 0.2665], ["H", 1.0, 0.3333, 0.2665], ["O", 0.8415, 0.1675, 0.9583], ["O", 0.2097, 0.1796, 0.7748], ["Ti", 0.3206, 0.3204, 0.6829], ["O", 0.5229, 0.0283, 0.9602], ["Ti", 0.0502, 0.424, 0.7548], ["O", 0.4227, 0.4183, 0.8979], ["O", 0.2945, 0.1368, 0.9602], ["O", 0.9033, 0.0441, 0.7365], ["O", 0.4829, 0.1876, 0.7597], ["O", 0.3757, 0.0001, 0.8477], ["O", 0.9856, 0.8609, 0.9121], ["Ti", 0.848, 0.078, 0.7713], ["O", 0.3793, 0.4956, 0.7042], ["O", 0.3408, 0.3272, 0.8405], ["Ti", 0.6425, 0.0062, 0.9363], ["Ti", 0.367, 0.6129, 0.8013], ["O", 0.9888, 0.3754, 0.7164], ["Ti", 0.9598, 0.0081, 0.8387], ["O", 0.2277, 0.2085, 0.7127], ["Ti", 0.8752, 0.3657, 0.6851], ["O", 0.9177, 0.2712, 0.7778], ["O", 0.8411, 0.4749, 0.9076], ["Pr", 0.4394, 0.9391, 0.752], ["O", 0.1332, 0.7655, 0.87], ["O", 0.2269, 0.9247, 0.7802], ["O", 0.8283, 0.6501, 0.6591], ["Pr", 0.817, 0.3957, 0.8062], ["O", 0.9874, 0.7699, 0.7128], ["O", 0.3443, 0.7492, 0.7847], ["Pr", 0.8648, 0.6556, 0.8778], ["O", 0.7904, 0.2888, 0.856], ["Pr", 0.1952, 0.3964, 0.8709], ["Ti", 0.2251, 0.9514, 0.87], ["Pr", 0.1422, 0.7271, 0.8097], ["O", 0.2826, 0.0017, 0.9086], ["O", 0.8208, 0.8437, 0.8509], ["Ti", 0.4899, 0.3911, 0.8641], ["O", 0.9015, 0.6163, 0.8256], ["Ti", 0.1457, 0.0017, 0.9358], ["Ti", 0.6007, 0.1633, 0.8547], ["O", 0.334, 0.6731, 0.9605], ["Ti", 0.0178, 0.1891, 0.937], ["O", 0.5217, 0.7255, 0.8252], ["O", 0.22, 0.5412, 0.8277], ["Pr", 0.5886, 0.802, 0.8715], ["O", 0.5067, 0.8696, 0.9136], ["O", 0.696, 0.1721, 0.9116], ["Ti", 0.3352, 0.0043, 0.676], ["Pr", 0.1008, 0.9936, 0.7441], ["Pr", 0.7099, 0.6897, 0.8051], ["O", 0.1516, 0.8532, 0.9584], ["O", 0.9755, 0.9533, 0.6634], ["Pr", 0.4694, 0.6025, 0.9341], ["O", 0.6963, 0.7141, 0.9073], ["O", 0.1959, 0.3193, 0.6586], ["O", 0.5019, 0.811, 0.7134], ["Ti", 0.8255, 0.1556, 0.8836], ["O", 0.4892, 0.5519, 0.785], ["O", 0.6761, 0.8586, 0.9577], ["Ti", 0.6606, 0.4827, 0.6829], ["O", 0.9668, 0.1616, 0.8557], ["O", 0.6962, 0.6234, 0.7139], ["O", 0.9881, 0.0093, 0.9587], ["O", 0.9994, 0.4953, 0.9573], ["Ti", 0.9846, 0.8011, 0.6744], ["O", 0.8191, 0.7096, 0.9602], ["Ti", 0.826, 0.8334, 0.9348], ["O", 0.5178, 0.4843, 0.6597], ["O", 0.2256, 0.4731, 0.765], ["O", 0.4831, 0.9975, 0.6615], ["O", 0.521, 0.3423, 0.7079], ["Pr", 0.3711, 0.3844, 0.75], ["O", 0.1253, 0.0031, 0.8432], ["O", 0.6372, 0.8052, 0.664], ["O", 0.873, 0.7491, 0.7656], ["Pr", 0.2429, 0.743, 0.9249], ["O", 0.4966, 0.4468, 0.9607], ["Pr", 0.3395, 0.1397, 0.8068], ["O", 0.8312, 0.1937, 0.664], ["O", 0.9929, 0.4921, 0.6605], ["O", 0.7157, 0.4525, 0.7624], ["O", 0.6639, 0.1681, 0.7193], ["O", 0.7989, 0.4603, 0.7092], ["Ti", 0.4695, 0.676, 0.6864], ["O", 0.6676, 0.9934, 0.7678], ["O", 0.8082, 0.0118, 0.908], ["O", 0.9781, 0.3003, 0.9078], ["Ti", 0.8263, 0.6208, 0.7371], ["O", 0.1662, 0.8508, 0.6593], ["O", 0.1307, 0.1497, 0.9137], ["Ti", 0.8536, 0.3674, 0.9348], ["O", 0.3082, 0.5976, 0.8966], ["O", 0.5859, 0.2192, 0.8185], ["Pr", 0.7281, 0.0033, 0.6991], ["O", 0.7015, 0.3367, 0.9596], ["O", 0.1466, 0.3199, 0.9596], ["Pr", 0.4961, 0.2583, 0.9317], ["O", 0.5263, 0.2536, 0.8778], ["O", 0.6582, 0.0288, 0.8598], ["O", 0.9031, 0.9904, 0.8002], ["O", 0.3441, 0.6622, 0.6607], ["O", 0.0146, 0.5516, 0.7716], ["O", 0.6408, 0.5457, 0.8501], ["Ti", 0.6214, 0.2941, 0.7343], ["O", 0.6973, 0.3602, 0.6604], ["O", 0.3064, 0.979, 0.714], ["O", 0.341, 0.1653, 0.6605]]}, "structure_after_r2scan": {"lattice_angstrom": [[9.567, 5.524, 0.0], [-9.567, 5.524, 0.0], [0.0, 0.0, 45.208]], "sites_fractional": [["Ga", 0.9992, 0.4985, 0.6207], ["Ga", 0.1679, 0.8331, 0.6178], ["Ga", 0.9968, 0.9982, 0.6222], ["Ga", 0.1677, 0.3327, 0.6201], ["Ga", 0.3343, 0.6659, 0.6208], ["Ga", 0.3335, 0.1681, 0.6191], ["Ga", 0.5009, 0.498, 0.6195], ["Ga", 0.6636, 0.8301, 0.6233], ["Ga", 0.5014, 0.9999, 0.6209], ["Ga", 0.6679, 0.3331, 0.6206], ["Ga", 0.8286, 0.6602, 0.6178], ["Ga", 0.8354, 0.1713, 0.6237], ["N", 0.1671, 0.6654, 0.6067], ["N", 0.3348, 0.0007, 0.6059], ["N", 0.163, 0.1616, 0.6064], ["N", 0.3349, 0.4998, 0.6061], ["N", 0.5011, 0.8339, 0.6069], ["N", 0.5012, 0.332, 0.6056], ["N", 0.6653, 0.6675, 0.6062], ["N", 0.8306, 0.0003, 0.6089], ["N", 0.6681, 0.1664, 0.6074], ["N", 0.8338, 0.4976, 0.6051], ["N", 0.9979, 0.8315, 0.6064], ["N", 0.0008, 0.3323, 0.6068], ["Ga", 0.1667, 0.6657, 0.5632], ["Ga", 0.3344, 0.0006, 0.5628], ["Ga", 0.1657, 0.1656, 0.5633], ["Ga", 0.3336, 0.5, 0.5632], ["Ga", 0.5006, 0.8336, 0.5637], ["Ga", 0.5007, 0.3334, 0.5629], ["Ga", 0.666, 0.6674, 0.5631], ["Ga", 0.8325, 0.0003, 0.5646], ["Ga", 0.6673, 0.1667, 0.5639], ["Ga", 0.8335, 0.4993, 0.5627], ["Ga", 0.9996, 0.8338, 0.5631], ["Ga", 0.9996, 0.3326, 0.5637], ["N", 0.0, 0.5, 0.549], ["N", 0.1667, 0.8333, 0.549], ["N", 0.0, 0.0, 0.549], ["N", 0.1667, 0.3333, 0.549], ["N", 0.3333, 0.6667, 0.549], ["N", 0.3333, 0.1667, 0.549], ["N", 0.5, 0.5, 0.549], ["N", 0.6667, 0.8333, 0.549], ["N", 0.5, 0.0, 0.549], ["N", 0.6667, 0.3333, 0.549], ["N", 0.8333, 0.6667, 0.549], ["N", 0.8333, 0.1667, 0.549], ["Ga", 0.0, 0.5, 0.5057], ["Ga", 0.1667, 0.8333, 0.5057], ["Ga", 0.0, 0.0, 0.5057], ["Ga", 0.1667, 0.3333, 0.5057], ["Ga", 0.3333, 0.6667, 0.5057], ["Ga", 0.3333, 0.1667, 0.5057], ["Ga", 0.5, 0.5, 0.5057], ["Ga", 0.6667, 0.8333, 0.5057], ["Ga", 0.5, 0.0, 0.5057], ["Ga", 0.6667, 0.3333, 0.5057], ["Ga", 0.8333, 0.6667, 0.5057], ["Ga", 0.8333, 0.1667, 0.5057], ["N", 0.1667, 0.6667, 0.4916], ["N", 0.3333, 1.0, 0.4916], ["N", 0.1667, 0.1667, 0.4916], ["N", 0.3333, 0.5, 0.4916], ["N", 0.5, 0.8333, 0.4916], ["N", 0.5, 0.3333, 0.4916], ["N", 0.6667, 0.6667, 0.4916], ["N", 0.8333, 1.0, 0.4916], ["N", 0.6667, 0.1667, 0.4916], ["N", 0.8333, 0.5, 0.4916], ["N", 0.0, 0.8333, 0.4916], ["N", 1.0, 0.3333, 0.4916], ["Ga", 0.1667, 0.6667, 0.4483], ["Ga", 0.3333, 1.0, 0.4483], ["Ga", 0.1667, 0.1667, 0.4483], ["Ga", 0.3333, 0.5, 0.4483], ["Ga", 0.5, 0.8333, 0.4483], ["Ga", 0.5, 0.3333, 0.4483], ["Ga", 0.6667, 0.6667, 0.4483], ["Ga", 0.8333, 1.0, 0.4483], ["Ga", 0.6667, 0.1667, 0.4483], ["Ga", 0.8333, 0.5, 0.4483], ["Ga", 0.0, 0.8333, 0.4483], ["Ga", 1.0, 0.3333, 0.4483], ["N", 0.0, 0.5, 0.4341], ["N", 0.1667, 0.8333, 0.4341], ["N", 0.0, 0.0, 0.4341], ["N", 0.1667, 0.3333, 0.4341], ["N", 0.3333, 0.6667, 0.4341], ["N", 0.3333, 0.1667, 0.4341], ["N", 0.5, 0.5, 0.4341], ["N", 0.6667, 0.8333, 0.4341], ["N", 0.5, 0.0, 0.4341], ["N", 0.6667, 0.3333, 0.4341], ["N", 0.8333, 0.6667, 0.4341], ["N", 0.8333, 0.1667, 0.4341], ["Ga", 0.0, 0.5, 0.3908], ["Ga", 0.1667, 0.8333, 0.3908], ["Ga", 0.0, 0.0, 0.3908], ["Ga", 0.1667, 0.3333, 0.3908], ["Ga", 0.3333, 0.6667, 0.3908], ["Ga", 0.3333, 0.1667, 0.3908], ["Ga", 0.5, 0.5, 0.3908], ["Ga", 0.6667, 0.8333, 0.3908], ["Ga", 0.5, 0.0, 0.3908], ["Ga", 0.6667, 0.3333, 0.3908], ["Ga", 0.8333, 0.6667, 0.3908], ["Ga", 0.8333, 0.1667, 0.3908], ["N", 0.1667, 0.6667, 0.3767], ["N", 0.3333, 1.0, 0.3767], ["N", 0.1667, 0.1667, 0.3767], ["N", 0.3333, 0.5, 0.3767], ["N", 0.5, 0.8333, 0.3767], ["N", 0.5, 0.3333, 0.3767], ["N", 0.6667, 0.6667, 0.3767], ["N", 0.8333, 1.0, 0.3767], ["N", 0.6667, 0.1667, 0.3767], ["N", 0.8333, 0.5, 0.3767], ["N", 0.0, 0.8333, 0.3767], ["N", 1.0, 0.3333, 0.3767], ["H", 0.3333, 1.0, 0.3541], ["H", 0.1667, 0.1667, 0.3541], ["H", 0.3333, 0.5, 0.3541], ["H", 0.5, 0.8333, 0.3541], ["H", 0.6667, 0.6667, 0.3541], ["H", 0.6667, 0.1667, 0.3541], ["H", 0.8333, 0.5, 0.3541], ["H", 0.0, 0.8333, 0.3541], ["H", 1.0, 0.3333, 0.3541], ["Ga", 0.0008, 0.5012, 0.9991], ["Ga", 0.166, 0.8361, 0.9985], ["Ga", 0.9995, 0.0028, 0.0008], ["Ga", 0.1663, 0.3353, 0.0009], ["Ga", 0.3339, 0.6694, 0.0003], ["Ga", 0.329, 0.1632, 0.0013], ["Ga", 0.4993, 0.4931, 0.0003], ["Ga", 0.6681, 0.8369, 0.9993], ["Ga", 0.5028, 0.0031, 0.0004], ["Ga", 0.6728, 0.3354, 0.9997], ["Ga", 0.8326, 0.671, 0.9998], ["Ga", 0.8362, 0.1692, 0.9996], ["N", 0.1657, 0.6692, 0.0133], ["N", 0.334, 0.9984, 0.0142], ["N", 0.1654, 0.168, 0.015], ["N", 0.3345, 0.5009, 0.0139], ["N", 0.5025, 0.8362, 0.0142], ["N", 0.5013, 0.3278, 0.0142], ["N", 0.6632, 0.6669, 0.0137], ["N", 0.8335, 0.0015, 0.0143], ["N", 0.6705, 0.169, 0.0143], ["N", 0.8351, 0.5054, 0.0135], ["N", 0.0009, 0.8366, 0.014], ["N", 0.9998, 0.3356, 0.0146], ["Ga", 0.1662, 0.6671, 0.0568], ["Ga", 0.3334, 0.9992, 0.0573], ["Ga", 0.1663, 0.1669, 0.0578], ["Ga", 0.3335, 0.5002, 0.0572], ["Ga", 0.5008, 0.8339, 0.0572], ["Ga", 0.5006, 0.3324, 0.0574], ["Ga", 0.6662, 0.6671, 0.057], ["Ga", 0.8331, 0.0003, 0.0574], ["Ga", 0.6674, 0.1671, 0.0573], ["Ga", 0.8337, 0.5009, 0.057], ["Ga", 0.0005, 0.8338, 0.0572], ["Ga", 0.9996, 0.3336, 0.0574], ["N", 0.0, 0.5, 0.0716], ["N", 0.1667, 0.8333, 0.0716], ["N", 0.0, 0.0, 0.0716], ["N", 0.1667, 0.3333, 0.0716], ["N", 0.3333, 0.6667, 0.0716], ["N", 0.3333, 0.1667, 0.0716], ["N", 0.5, 0.5, 0.0716], ["N", 0.6667, 0.8333, 0.0716], ["N", 0.5, 0.0, 0.0716], ["N", 0.6667, 0.3333, 0.0716], ["N", 0.8333, 0.6667, 0.0716], ["N", 0.8333, 0.1667, 0.0716], ["Ga", 0.0, 0.5, 0.1149], ["Ga", 0.1667, 0.8333, 0.1149], ["Ga", 0.0, 0.0, 0.1149], ["Ga", 0.1667, 0.3333, 0.1149], ["Ga", 0.3333, 0.6667, 0.1149], ["Ga", 0.3333, 0.1667, 0.1149], ["Ga", 0.5, 0.5, 0.1149], ["Ga", 0.6667, 0.8333, 0.1149], ["Ga", 0.5, 0.0, 0.1149], ["Ga", 0.6667, 0.3333, 0.1149], ["Ga", 0.8333, 0.6667, 0.1149], ["Ga", 0.8333, 0.1667, 0.1149], ["N", 0.1667, 0.6667, 0.1291], ["N", 0.3333, 1.0, 0.1291], ["N", 0.1667, 0.1667, 0.1291], ["N", 0.3333, 0.5, 0.1291], ["N", 0.5, 0.8333, 0.1291], ["N", 0.5, 0.3333, 0.1291], ["N", 0.6667, 0.6667, 0.1291], ["N", 0.8333, 1.0, 0.1291], ["N", 0.6667, 0.1667, 0.1291], ["N", 0.8333, 0.5, 0.1291], ["N", 0.0, 0.8333, 0.1291], ["N", 1.0, 0.3333, 0.1291], ["Ga", 0.1667, 0.6667, 0.1723], ["Ga", 0.3333, 1.0, 0.1723], ["Ga", 0.1667, 0.1667, 0.1723], ["Ga", 0.3333, 0.5, 0.1723], ["Ga", 0.5, 0.8333, 0.1723], ["Ga", 0.5, 0.3333, 0.1723], ["Ga", 0.6667, 0.6667, 0.1723], ["Ga", 0.8333, 1.0, 0.1723], ["Ga", 0.6667, 0.1667, 0.1723], ["Ga", 0.8333, 0.5, 0.1723], ["Ga", 0.0, 0.8333, 0.1723], ["Ga", 1.0, 0.3333, 0.1723], ["N", 0.0, 0.5, 0.1865], ["N", 0.1667, 0.8333, 0.1865], ["N", 0.0, 0.0, 0.1865], ["N", 0.1667, 0.3333, 0.1865], ["N", 0.3333, 0.6667, 0.1865], ["N", 0.3333, 0.1667, 0.1865], ["N", 0.5, 0.5, 0.1865], ["N", 0.6667, 0.8333, 0.1865], ["N", 0.5, 0.0, 0.1865], ["N", 0.6667, 0.3333, 0.1865], ["N", 0.8333, 0.6667, 0.1865], ["N", 0.8333, 0.1667, 0.1865], ["Ga", 0.0, 0.5, 0.2298], ["Ga", 0.1667, 0.8333, 0.2298], ["Ga", 0.0, 0.0, 0.2298], ["Ga", 0.1667, 0.3333, 0.2298], ["Ga", 0.3333, 0.6667, 0.2298], ["Ga", 0.3333, 0.1667, 0.2298], ["Ga", 0.5, 0.5, 0.2298], ["Ga", 0.6667, 0.8333, 0.2298], ["Ga", 0.5, 0.0, 0.2298], ["Ga", 0.6667, 0.3333, 0.2298], ["Ga", 0.8333, 0.6667, 0.2298], ["Ga", 0.8333, 0.1667, 0.2298], ["N", 0.1667, 0.6667, 0.244], ["N", 0.3333, 1.0, 0.244], ["N", 0.1667, 0.1667, 0.244], ["N", 0.3333, 0.5, 0.244], ["N", 0.5, 0.8333, 0.244], ["N", 0.5, 0.3333, 0.244], ["N", 0.6667, 0.6667, 0.244], ["N", 0.8333, 1.0, 0.244], ["N", 0.6667, 0.1667, 0.244], ["N", 0.8333, 0.5, 0.244], ["N", 0.0, 0.8333, 0.244], ["N", 1.0, 0.3333, 0.244], ["H", 0.3333, 1.0, 0.2665], ["H", 0.1667, 0.1667, 0.2665], ["H", 0.3333, 0.5, 0.2665], ["H", 0.5, 0.8333, 0.2665], ["H", 0.6667, 0.6667, 0.2665], ["H", 0.6667, 0.1667, 0.2665], ["H", 0.8333, 0.5, 0.2665], ["H", 0.0, 0.8333, 0.2665], ["H", 1.0, 0.3333, 0.2665], ["O", 0.8402, 0.1637, 0.9583], ["O", 0.2359, 0.1935, 0.7745], ["Ti", 0.3201, 0.3265, 0.6829], ["O", 0.5256, 0.0176, 0.9595], ["Ti", 0.0634, 0.4309, 0.7561], ["O", 0.4362, 0.433, 0.8966], ["O", 0.2983, 0.1401, 0.961], ["O", 0.9264, 0.0574, 0.7359], ["O", 0.5159, 0.1829, 0.7613], ["O", 0.399, 0.019, 0.8489], ["O", 0.9955, 0.8665, 0.9125], ["Ti", 0.8592, 0.0856, 0.7694], ["O", 0.3837, 0.502, 0.7041], ["O", 0.3579, 0.3314, 0.8405], ["Ti", 0.6589, 0.0195, 0.9357], ["Ti", 0.3925, 0.6244, 0.8025], ["O", 0.0003, 0.3888, 0.7175], ["Ti", 0.9811, 0.0236, 0.8367], ["O", 0.2359, 0.2131, 0.7128], ["Ti", 0.8765, 0.3625, 0.6874], ["O", 0.9254, 0.2763, 0.7782], ["O", 0.8464, 0.4872, 0.9079], ["Pr", 0.441, 0.9353, 0.7512], ["O", 0.152, 0.7823, 0.8692], ["O", 0.243, 0.9293, 0.781], ["O", 0.8283, 0.6527, 0.6593], ["Pr", 0.8308, 0.4074, 0.8062], ["O", 0.991, 0.7836, 0.7124], ["O", 0.364, 0.7558, 0.7852], ["Pr", 0.8839, 0.6703, 0.8774], ["O", 0.813, 0.306, 0.8562], ["Pr", 0.2158, 0.4051, 0.8715], ["Ti", 0.2433, 0.969, 0.8692], ["Pr", 0.1634, 0.732, 0.8115], ["O", 0.2943, 0.0159, 0.9084], ["O", 0.8473, 0.8594, 0.8505], ["Ti", 0.5094, 0.4019, 0.8634], ["O", 0.9187, 0.6275, 0.8258], ["Ti", 0.1516, 0.0039, 0.9358], ["Ti", 0.6209, 0.186, 0.857], ["O", 0.3414, 0.6811, 0.9603], ["Ti", 0.0229, 0.1926, 0.9361], ["O", 0.5488, 0.7421, 0.8246], ["O", 0.2475, 0.5538, 0.8295], ["Pr", 0.6244, 0.8257, 0.8705], ["O", 0.5269, 0.8763, 0.9119], ["O", 0.7084, 0.1798, 0.9106], ["Ti", 0.3346, 0.0097, 0.6765], ["Pr", 0.1186, 0.0024, 0.7449], ["Pr", 0.7313, 0.6983, 0.8058], ["O", 0.1619, 0.8578, 0.9577], ["O", 0.9736, 0.9585, 0.6632], ["Pr", 0.4813, 0.6218, 0.9322], ["O", 0.7089, 0.7231, 0.9067], ["O", 0.1912, 0.3215, 0.6594], ["O", 0.5058, 0.8187, 0.7131], ["Ti", 0.8455, 0.1702, 0.8822], ["O", 0.5083, 0.5583, 0.7859], ["O", 0.6834, 0.8592, 0.9574], ["Ti", 0.6632, 0.4838, 0.6832], ["O", 0.9866, 0.1726, 0.8553], ["O", 0.6955, 0.6301, 0.7144], ["O", 0.9936, 0.0108, 0.9586], ["O", 0.9872, 0.4856, 0.9588], ["Ti", 0.9838, 0.8071, 0.6741], ["O", 0.8255, 0.7093, 0.9603], ["Ti", 0.8339, 0.8349, 0.9355], ["O", 0.5178, 0.4838, 0.6602], ["O", 0.2371, 0.4764, 0.7657], ["O", 0.4797, 0.0001, 0.6618], ["O", 0.5314, 0.3478, 0.7105], ["Pr", 0.3853, 0.397, 0.7496], ["O", 0.1472, 0.0202, 0.8414], ["O", 0.6426, 0.8109, 0.6643], ["O", 0.8843, 0.7613, 0.765], ["Pr", 0.283, 0.7787, 0.923], ["O", 0.4933, 0.4594, 0.9605], ["Pr", 0.3618, 0.1473, 0.8064], ["O", 0.8349, 0.1901, 0.6647], ["O", 0.987, 0.4865, 0.6608], ["O", 0.7312, 0.463, 0.7626], ["O", 0.7037, 0.2016, 0.7153], ["O", 0.8098, 0.4765, 0.7086], ["Ti", 0.4747, 0.6837, 0.6864], ["O", 0.6822, 0.0042, 0.7597], ["O", 0.824, 0.024, 0.9074], ["O", 0.9902, 0.3091, 0.9075], ["Ti", 0.8308, 0.6329, 0.7364], ["O", 0.1662, 0.8562, 0.6596], ["O", 0.1424, 0.1589, 0.9141], ["Ti", 0.8499, 0.3721, 0.934], ["O", 0.3159, 0.6082, 0.8973], ["O", 0.5997, 0.2599, 0.8229], ["Pr", 0.7405, 0.0078, 0.7008], ["O", 0.6916, 0.3346, 0.9586], ["O", 0.1428, 0.3173, 0.9606], ["Pr", 0.4888, 0.2789, 0.9318], ["O", 0.5446, 0.2698, 0.8811], ["O", 0.6769, 0.0476, 0.8587], ["O", 0.91, 0.9984, 0.7991], ["O", 0.3471, 0.667, 0.6609], ["O", 0.0348, 0.5589, 0.7746], ["O", 0.6606, 0.5614, 0.8509], ["Ti", 0.6415, 0.3042, 0.735], ["O", 0.6915, 0.3592, 0.6608], ["O", 0.3097, 0.9842, 0.7148], ["O", 0.3409, 0.1698, 0.6606]]}, "definitions": "The barrier for holes is the channel's valence edge less the insulator's, and that for electrons is the insulator's conduction edge less the channel's. By our own rule, the glass's valence edge passes over one filled level for every 20 anions, which in oxides usually puts it 0.2 to 0.7 eV under the highest, and with nitrogen can put it further. Its conduction edge passes over up to as many empty levels that are spread over fewer than ten atoms.", "run_times": ["r²SCAN and HSE06 on the channel's crystal in our DFT code (4 atoms): 11 s on 16 vCPUs (Intel Xeon).", "melt, quench and vibrations of the glass with PET-MAD, 6 runs (98 atoms): 2,115 to 2,864 s each on 4 vCPUs (AMD EPYC).", "r²SCAN relaxation of the glass in our DFT code, 6 runs (98 atoms): 189 to 895 s each on 16 vCPUs (AMD EPYC).", "levels of the glass in our DFT code, once with HSE06 and twice with dielectric-dependent PBE0, 6 runs (98 atoms): 251 to 770 s each on 16 vCPUs (AMD EPYC, Intel Xeon).", "melt and quench of the insulator on the channel with PET-MAD, 10 runs (275 atoms): 1,199 to 3,864 s each on 16 vCPUs (AMD EPYC).", "r²SCAN relaxation of the stack in our DFT code, 10 runs (365 atoms): 576 to 1,372 s each on 16 vCPUs (AMD EPYC, Intel Xeon)."]}